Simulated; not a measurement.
{"material": "amorphous Ge₂₄Se₆₀S₁₆", "nominal_atomic_percent": {"Ge": 24.0, "S": 16.0, "Se": 60.0}, "how_its_cells_were_made": "A learned potential (a NEP) cooled 6 melts of about 100 atoms (starting temperature 1200 K) at 0.7 K/ps, under 0.3 GPa, and another, PET-MAD, annealed them. VASP, in r²SCAN+rVV10 without spin, then relaxed each glass's atoms and volume at 0 K. The melts were cooled under a load, which was chosen to bring six trial glasses near their measured densities. So fast a quench leaves more disorder than a real glass has, and the composition may really crystallise or unmix.", "cell": "Number 6 of 6. One cell's values scatter about the glass's.", "atoms_in_the_cell": {"Ge": 24, "S": 16, "Se": 60}, "structure": {"method": "A learned potential's quench, last relaxed in r²SCAN+rVV10 by our DFT code.", "cubic_cell_side_angstrom": 14.564, "positions_angstrom": {"Ge": [[7.3, 4.16, 8.21], [9.07, 12.4, 13.21], [5.01, 5.17, 5.86], [1.4, 11.64, 1.67], [7.11, 10.97, 7.6], [4.68, 4.15, 0.62], [9.58, 11.04, 10.15], [1.9, 11.48, 7.28], [13.88, 2.37, 9.73], [13.8, 11.07, 9.29], [13.76, 9.39, 6.34], [2.28, 7.77, 6.37], [7.47, 2.71, 4.88], [7.32, 10.89, 4.13], [11.96, 6.31, 1.47], [5.86, 6.08, 13.08], [14.48, 0.21, 3.5], [12.53, 12.49, 1.84], [10.28, 3.92, 14.23], [12.3, 1.29, 0.89], [11.18, 7.4, 4.89], [10.05, 4.85, 6.07], [4.66, 10.9, 2.05], [9.15, 0.65, 14.42]], "S": [[9.1, 6.63, 5.12], [10.3, 0.88, 1.78], [6.24, 5.99, 7.54], [8.78, 9.79, 8.51], [7.0, 0.93, 3.57], [0.9, 5.82, 11.35], [5.75, 12.29, 3.38], [2.7, 10.28, 2.89], [14.11, 8.98, 8.52], [7.9, 11.53, 11.54], [13.81, 5.8, 10.05], [1.25, 12.02, 9.36], [0.89, 0.88, 5.41], [12.11, 2.71, 13.73], [9.51, 4.55, 8.23], [3.21, 9.69, 7.01]], "Se": [[14.03, 5.4, 2.12], [3.47, 13.14, 6.61], [8.24, 2.76, 13.91], [13.78, 2.22, 2.47], [11.21, 9.54, 11.08], [4.33, 12.22, 0.07], [4.58, 13.37, 8.66], [7.55, 13.49, 0.13], [11.53, 8.26, 2.72], [13.0, 10.97, 11.53], [10.64, 13.06, 9.53], [3.99, 7.05, 4.88], [0.05, 11.57, 5.82], [10.21, 5.9, 12.89], [2.65, 8.86, 10.46], [12.8, 2.21, 7.62], [13.27, 13.84, 0.06], [12.64, 4.12, 10.82], [7.96, 9.52, 2.29], [1.54, 4.5, 6.59], [1.17, 14.53, 11.71], [1.82, 13.87, 2.38], [6.54, 9.48, 5.85], [7.5, 5.56, 11.37], [3.63, 3.37, 6.61], [13.89, 10.56, 1.81], [4.72, 7.78, 10.57], [6.47, 4.65, 4.04], [10.32, 14.31, 12.58], [12.24, 6.82, 13.73], [0.76, 6.39, 0.4], [12.15, 12.22, 7.94], [10.31, 4.69, 1.9], [10.3, 11.72, 1.78], [6.81, 3.51, 10.43], [5.75, 8.8, 1.9], [3.96, 4.69, 12.98], [5.54, 8.38, 12.72], [9.82, 2.79, 4.9], [5.38, 11.25, 9.21], [2.23, 11.36, 14.02], [1.67, 2.81, 9.7], [9.05, 12.26, 5.03], [12.32, 5.5, 5.8], [7.61, 13.11, 6.7], [13.92, 0.27, 6.89], [10.37, 10.67, 14.24], [0.34, 7.85, 4.97], [1.23, 7.86, 12.07], [6.59, 5.58, 0.71], [6.61, 2.2, 7.04], [2.59, 6.8, 1.79], [11.43, 9.46, 6.04], [4.99, 1.77, 0.66], [12.55, 13.5, 3.99], [4.91, 1.24, 2.94], [13.51, 0.34, 10.97], [1.98, 6.24, 8.13], [3.12, 4.57, 2.33], [1.85, 2.16, 11.97]]}}, "density": {"method": "The volume that VASP's r²SCAN+rVV10 gave after the learned potential's quench.", "known_error": "It was about 4% under the measured density in 32 chalcogenide glasses and films.", "g_per_cm3": 3.76}, "thermal_conductivity": {"method": "Calculated by the harmonic theory of Allen and Feldman, in r²SCAN+rVV10 without spin, by our plane-wave PAW DFT code. That relaxed the cell's atoms again at its volume, to 0.003 eV/Å, and found its force constants by perturbation theory, at 300 eV and Γ. They were interpolated to 4×4×4 wavevectors, with the long-ranged forces of the Born charges. A mode's diffusivity sums its couplings to the others by the heat flux, and we gave that sum's delta function a Gaussian's standard deviation of 0.44 meV, which is four spacings of the lower half of the modes. The modes have Bose–Einstein statistics, and the structure is frozen at every temperature. Anharmonicity, the long free paths of sound waves, any electrons' heat and a film's interfaces are left out.", "known_error": "It usually reads low, and it failed its check on changes. For about 35 chalcogenide glasses and films at room temperature, it gave a median of about 0.75 of the measured value, and 0.6 to 1.15 for eight in ten. Most bulk selenides read about 0.7, as did Ge₂Sb₂Te₅, the best-measured film, while one laboratory's films and two Te-rich glasses mostly read high. It followed the changes among bulk Ge–Ga–Se glasses, but among like tellurides it did worse than assuming none. Other temperatures are unchecked, and many such glasses soften or crystallise below 600 K.", "cautions": ["Some of these results are doubtful; see the notes after them."], "at_300_k_w_per_m_k": 0.119, "along_x_y_and_z_at_300_k_w_per_m_k": [0.14, 0.0895, 0.128], "by_temperature_w_per_m_k": {"100 K": 0.106, "150 K": 0.113, "200 K": 0.116, "250 K": 0.118, "300 K": 0.119, "400 K": 0.12, "500 K": 0.121, "600 K": 0.121}, "notes_on_the_results": {"cautions": ["In this cell, some interpolated modes away from Γ are imaginary, and are left out."]}}, "dielectric_response": {"method": "Perturbation theory in r²SCAN+rVV10 by our DFT code, on one shifted k-point, with the ions' part from the harmonic modes at Γ. One soft mode can dominate that part in a cell.", "known_error": "These weren't checked against measurements, and defect levels in a quenched cell's gap can inflate them. In 99 chalcogenide cells the electronic constant was a median 6% above that of a method in VASP, and the static one 9%.", "electronic_dielectric_constant": 5.41, "static_dielectric_constant": 6.8, "mean_born_charges_e": {"Ge": 2.33, "S": -1.2, "Se": -0.61}}, "run_times": ["r²SCAN+rVV10 relaxation, perturbation theory with a field and Allen–Feldman sums in our DFT code (100 atoms): 1,047 s on 16 vCPUs (AMD EPYC)."]}